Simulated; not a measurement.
{"formula": "AgBiOSe", "space_group": "P4/nmm", "property": "large polarons", "method": {"name": "r²SCAN, by Fröhlich's model and Feynman's solution of it, from the band masses, the Born charges and the vibrations at Γ", "program": "dft", "known_error": "In our tests on six simple semiconductors and halides, the electrons' coupling lay within 20% of the value that follows from measurements in five (listed by Devreese, arXiv:cond-mat/0004497) and was half of it in CuCl (whose measured phonon we took from memory), and holes, edges of d or f bands and compounds of Pb, Bi or Po weren't tested."}, "notes": ["Spin–orbit coupling is left out. Where an edge is made of the levels of Bi or Se, other than s levels, it can change that carrier's mass severalfold, and the other values change with the mass.", "Masses are in electron masses, at the polar phonons' energy from each band edge, and α is the Fröhlich coupling. The model leaves out short-range forces, which can trap a carrier whatever its α.", "Here k is in the reciprocal vectors of the cell that is given.", "The remaining notes are on the crystal's structure and ground state.", "The ground state's two gaps alone don't show whether spin–orbit coupling has inverted the bands.", "r²SCAN puts Cu's and Ag's filled d levels too high, so such a compound's gap is typically 0.6 to 1.1 eV too narrow, and can close.", "With spin–orbit coupling a gap in r²SCAN is usually too narrow, unless the bands are inverted, so it needn't be nearer the real one than the gap without."], "caution": "Some of these results are doubtful; see the notes after them.", "values": {"electron_frohlich_coupling": 0.931, "electron_polaron_binding_meV": 24, "electron_polaron_mass_m_e": 0.23, "hole_frohlich_coupling": 1.7, "hole_polaron_binding_meV": 45, "hole_polaron_mass_m_e": 0.79, "mean_longitudinal_polar_phonon_meV": 26}, "structure": {"origin_choice": 2, "cell": {"a": 3.992, "c": 9.575}, "sites": [["Ag", "2a", 0.75, 0.25, 0], ["Bi", "2c", 0.25, 0.25, 0.3716], ["O", "2b", 0.75, 0.25, 0.5], ["Se", "2c", 0.25, 0.25, 0.7982]], "relaxed_in": "r²SCAN", "starting_structure": "a calculated one, made by putting other elements into a structure from the Materials Project or the Crystallography Open Database and relaxing it with the learned potential PET-OMat"}, "ground_state": {"method": "r²SCAN", "program": "dft", "energy_above_hull_meV_per_atom": 0, "magnetic_order": "none"}, "notes_on_the_results": {"notes": ["ε∞ is 11.19 and ε₀ is too large to be sure of, and 1/ε∞ − 1/ε₀, as a mean over directions, is 0.0862. The longitudinal polar modes that screen most lie between 11 and 56 meV. One mean stands for them only roughly.", "Electrons, at Z: the conductivity mass is 0.19, and α uses ⟨√m⟩² = 0.20. Summed over the polar modes, α is 0.93, and with a mean phonon of 26 meV the length √(ħ/2mω) is 27.3 Å. The polaron is bound by 24.4 meV, and its mass is 0.23.", "Holes, at a point near k = (0.18, 0.18, 0): the conductivity mass is 0.51, and α uses ⟨√m⟩² = 0.66. Summed over the polar modes, α is 1.70, and with a mean phonon of 26 meV the length √(ħ/2mω) is 14.8 Å. The polaron is bound by 45.2 meV, and its mass is 0.79. With the band's anisotropy, the coupling is taken to add to the polaron's mass as α = 2.21 would in a round band. By direction and band, the masses run from about 0.23 to 2.4 or more, so one mass stands for them only roughly. Another valley at a point near k = (0.34, 0, 0.5), 0.09 eV further from the gap, is left out.", "With so narrow a calculated gap, ε∞ and a light band's mass can be far off, and the polarons' values with them.", "Spin–orbit coupling may invert the bands, and these values, which leave it out, could then be far off."]}, "run_times": {"this_property": ["r²SCAN DFPT Γ-point phonons, permittivity and Born charges with their ground state (8 atoms, 144 k-points, 486-point k-mesh for the density and further k-points of its own for the field's response): 55 s on 16 vCPUs (AMD EPYC).", "r²SCAN DFPT Γ-point phonons with their ground state (8 atoms, 588 k-points): 57 s on 16 vCPUs (AMD EPYC).", "r²SCAN single point with band energies, 6 runs (8 atoms, 144 k-points): from 9 s (bands at 1 k-point) to 15 s (bands at 49 k-points) on 4 vCPUs (AMD EPYC), summing to 69 s.", "Together these used 34 vCPU-minutes."]}}